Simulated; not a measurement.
{"formula": "Ca2MgAsP", "space_group": "Cmc2_1", "property": "band gap", "method": {"name": "HSE06, without phonons or spin–orbit coupling, but for the values that name the coupling", "program": "dft", "known_error": "In our tests on 150 semiconductors to which it gave 1 to 4 eV, HSE06 missed the measured gap by 0.3 eV on average, and was up to about 1 eV too narrow in ionic ones."}, "notes": ["HSE06's band edges were sought on its k-mesh, at points where the ground state's bands lie at or near their edges, and where its own levels pointed to a narrower gap. So a place that symmetry doesn't fix is usually taken from those bands, and is only rough.", "Coordinates of k are in the reciprocal axes of the conventional cell."], "structure": {"cell": {"a": 4.247, "b": 16.158, "c": 7.083}, "sites": [["Ca", "4a", 0, 0.033, 0], ["Ca", "4a", 0, 0.1985, 0.3265], ["Mg", "4a", 0, 0.4036, 0.1537], ["As", "4a", 0, 0.1766, 0.7508], ["P", "4a", 0, 0.4411, 0.7929]], "relaxed_in": "r²SCAN", "starting_structure": "a calculated one from the Open Quantum Materials Database"}, "values": {"band_gap_eV": 1.96, "gap_type": "indirect", "valence_top_at": "Γ", "conduction_bottom_at": "zone-boundary point k = (0, 1, 0)", "least_direct_gap_eV": 2.26, "least_direct_gap_at": "near k = (0, 0.59, 0)", "band_gap_with_spin_orbit_eV": 1.93}, "ground_state": {"method": "r²SCAN", "program": "dft", "energy_above_hull_meV_per_atom": 11, "band_gap_eV": 1.63, "magnetic_order": "none"}, "notes_on_the_results": {"notes": ["The gap with spin–orbit coupling is HSE06's, less the 0.03 eV that the coupling takes from the gap in r²SCAN on this structure.", "The remaining notes are on the crystal's structure and ground state.", "The crystal lies 11 meV per atom above another structure of this formula, one from OQMD in space group Cmc2_1 too but with its atoms arranged differently."]}, "run_times": {"this_property": ["HSE06 single point with band energies (10 atoms, 48 k-points, bands at 2 k-points): 30 s on 16 vCPUs (AMD EPYC).", "r²SCAN+SOC single point with band energies (10 atoms, 48 k-points, with a search for the band edges over many further k-points): 44 s on 16 vCPUs (AMD EPYC).", "Together these used 20 vCPU-minutes.", "Of these, the runs added for a study of the band edges with spin–orbit coupling (methods run: r²SCAN+SOC) used 12 vCPU-minutes.", "A calculation may also rest on runs that weren't added for it."]}}